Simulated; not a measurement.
{"formula": "FrCrF4", "space_group": "P-62m", "property": "refractive index and optical absorption", "method": {"name": "r²SCAN+U by independent particles, moved to HSE06's gap, without excitons, local fields, phonons or spin–orbit coupling", "program": "dft", "known_error": "We have no test on magnets, and in our tests on 54 other crystals with direct gaps over 1.2 eV, it missed the refractive index measured below the gap by 3% on average."}, "notes": ["In a magnet one shift for all transitions is crude, and those within an ion's own shell, which colour many such crystals, are missing. Its magnetic order, with its orbitals, has less symmetry than the given structure, and so adds to any difference between polarisations. Domains, or warmth, would average that part out.", "The onsets share the error of HSE06's gap. In our tests on 44 magnetic insulators of 3d metals, HSE06 missed the measured gap, mostly an edge of absorption, by 0.7 eV on average, and was usually too wide.", "The remaining notes are on the crystal's structure and ground state.", "Nearly all the compounds of Fr from which the hull is built are copies of like elements' compounds, so a missing competing phase is likelier than usual.", "In our tests on five chlorides and bromides, the gap in r²SCAN with a U was up to 1.5 eV too narrow. We have tested no fluoride, whose gap may be several eV too narrow.", "r²SCAN+U can choose the wrong magnetic order, or give one to a crystal that really has none."], "caution": "Some of these results are doubtful; see the notes after them.", "structure": {"cell": {"a": 9.781, "c": 3.899}, "sites": [["Fr", "3f", 0.4278, 0, 0], ["Cr", "3g", 0.7784, 0, 0.5], ["F", "3f", 0.782, 0, 0], ["F", "3g", 0.1642, 0, 0.5], ["F", "6k", 0.1586, 0.7265, 0.5]], "relaxed_in": "r²SCAN+U (U = 1 eV on Cr)", "starting_structure": "a guess, made by putting other elements into another crystal's structure, with its cell estimated from like compounds, by learned potentials and a fit to DFT's volumes"}, "values": {"refractive_index_at_long_wavelengths": 1.55, "electronic_permittivity": 2.39, "refractive_index_at_589_nm": 1.56, "refractive_index_at_589_nm_by_polarisation": {"across c": 1.56, "along c": 1.55}, "birefringence_at_long_wavelengths": 0.009, "birefringence_at_589_nm": 0.01, "abbe_number": 71, "onset_of_direct_absorption_at_1_per_μm_eV": 6.24, "onset_above_band_gap_eV": 1.21, "onset_of_direct_absorption_at_10_per_μm_eV": 6.88, "direct_absorption_at_589_nm_per_μm": 0, "efficiency_of_an_ideal_solar_cell_0.5_μm_thick_by_direct_absorption_percent": 0.0}, "ground_state": {"method": "r²SCAN+U", "program": "dft", "energy_above_hull_meV_per_atom": 0, "magnetic_order": "antiferromagnetic"}, "notes_on_the_results": {"notes": ["Every transition is moved up by 1.78 eV, which makes the least direct gap 5.04 eV, as in HSE06. That is also its band gap.", "The transition across r²SCAN+U's least direct gap is forbidden or nearly so: its Kane energy 2|p|²/m is under 0.01 eV. No transition at that point up to 3.0 eV higher has a mean Kane energy of 1 eV.", "Direct absorption that is under 1 per μm, but can still matter in a thick piece, begins at the least direct gap of 5.04 eV.", "Some polarisation reaches 1 per μm at 5.51 eV, but from 6.35 to 6.74 eV none does, and only at 6.84 eV do they all. By axis, it is first reached at 5.97 eV across c and 5.51 eV along c. In between, the strongest absorption falls back to 0.05 per μm, at 6.44 eV.", "Up to 12 eV, the mean ε₂, smoothed by 0.1 eV, has peaks of 0.47 at 6.9 eV, 2.0 at 9.3 eV and 1.9 at 10.2 eV.", "A weaker band lies below the main absorption, and the onset at 1 per μm may be either's."]}, "run_times": {"this_property": ["HSE06 single point with band energies (36 atoms, 9 k-points, bands at 2 k-points, spin-polarised): 2.1 min on 32 vCPUs (Intel Xeon).", "r²SCAN+U single point with independent-particle optics, 2 runs (36 atoms, 80 k-points, spin-polarised): 61 s (1 k-point for the optics, 92 empty bands) and 26 min (158 empty bands, k·p interpolation between the k-points) on 16 vCPUs (AMD EPYC).", "Together these used 8.4 vCPU-hours."]}}